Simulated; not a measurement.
{"formula": "ZnWN2", "space_group": "P6_3mc", "property": "lattice thermal conductivity", "of": {"temperature_K": 300}, "method": {"name": "the phonons' Boltzmann equation with three-phonon, four-phonon and isotope scattering but none by electrons, and wave-like tunnelling between branches, on forces from r²SCAN", "program": "The DFT code, phono3py 4.13 and FourPhonon 1.3, with our own scripts for the force constants", "known_error": "In our test of r²SCAN near 300 K on 44 crystals that are bonded in three dimensions, it lay typically 13% above single crystals' measured values and 50% above polycrystals', and one in ten was off by a factor of 2. None of those was a metal or a magnet, or held hydrogen."}, "notes": ["The crystal is taken as perfectly ordered, and any mixing of its elements on one kind of site, as in a solid solution, would usually lower the conductivity, and greatly if their masses differ widely.", "The conductivity is a mean over directions, for the perfect lattice as it is at 0 K, whether or not that survives to this temperature.", "The force constants were fitted to the forces in 108 randomly displaced supercells, without the long-range forces of Born charges, which need a gap.", "In r²SCAN the crystal has no gap, or one of under 0.1 eV. Heat that electrons carry, which is most of a good metal's, is left out, and so is their scattering of phonons. In our test, InAs, InSb and black phosphorus, whose calculated gaps are under 0.1 eV, came within 13% of their measured conductivities. Cu, TiC and θ-TaN came within 15% of the lattice's part in published calculations that have that scattering, but W was 4 times as high. Al was about 2 to 3.5 times as high as published even without it. TiN, HfN, TaC and NbC, which were checked for their high values, were 4 to 9 times as high as published lattice parts.", "The strongest bonds set the cubic forces' share, which says little of a loosely held atom.", "The carriers' medians are weighted by the heat that each mode carries, and that of the free path needn't be the product of the other two. These medians follow whichever modes still carry the heat, so more scattering can raise them.", "The carriers' speed along a direction is only its part that way, and the figures that name no direction are of the mean.", "Branches are counted from the lowest at each wavevector.", "The phonons' mesh has 1,445 wavevectors, and a listed mode's share of the heat is that of all its equivalent wavevectors together. The modes nearest Γ also stand for the longer waves that the mesh misses, so their shares, and those of the lowest frequencies, depend on the mesh.", "The grains' walls are taken to scatter every phonon. The values by axis within one grain have the bulk crystal's tunnelling.", "The heat capacity and the diffusivity too are the vibrations' alone.", "The supercells' electrons are smeared by 0.2 eV, which weakens any anomaly that comes from the Fermi surface.", "Wavevectors q are in the reciprocal axes of the conventional cell.", "The values leave out spin–orbit coupling."], "caution": "Some of these results are doubtful; see the notes after them.", "structure": {"cell": {"a": 2.917, "c": 11.454}, "sites": [["Zn", "2b", "1/3", "2/3", 0], ["W", "2b", "1/3", "2/3", 0.23], ["N", "2b", "1/3", "2/3", 0.6132], ["N", "2b", "1/3", "2/3", 0.8362]], "relaxed_in": "r²SCAN", "starting_structure": "a guess, made by putting other elements into another crystal's structure, and relaxing or resizing it with learned potentials"}, "values": {"conductivity_W_per_m_K": 26, "conductivity_by_axis_W_per_m_K": {"a": 32, "b": 32, "c": 12}, "isotopically_pure_conductivity_W_per_m_K": 27, "conductivity_in_100_nm_grains_W_per_m_K": 16, "conductivity_by_axis_within_one_100_nm_grain_W_per_m_K": {"a": 21, "b": 21, "c": 6.1}, "frequency_below_which_heat_is_carried_in_100_nm_grains_cm-1": {"50%": 141, "90%": 216}, "percent_of_heat_by_the_lowest_three_branches_in_100_nm_grains": 26, "lattice_thermal_diffusivity_mm2_per_s": 9.0, "isochoric_heat_capacity_MJ_per_m3_K": 2.86, "heat_carriers": {"median_free_path_nm": 45, "median_speed_km_per_s": 3.3, "median_lifetime_ps": 12, "percent_of_heat_capacity_that_carries_half_the_heat": 3.7}, "heat_carriers_along_the_best_direction": {"median_speed_km_per_s": 2.7, "median_lifetime_ps": 11, "percent_of_heat_capacity_that_carries_half_the_heat": 2.5}, "heat_carriers_along_the_worst_direction": {"median_speed_km_per_s": 3.3, "median_lifetime_ps": 26, "percent_of_heat_capacity_that_carries_half_the_heat": 0.24}, "frequency_below_which_heat_is_carried_cm-1": {"50%": 130, "90%": 207}, "percent_of_heat_by_frequency_cm-1": {"0 to 25": 4, "25 to 50": 11, "50 to 75": 13, "75 to 100": 6, "100 to 125": 12, "125 to 150": 21, "150 to 175": 13, "175 to 200": 8, "200 to 225": 7, "over 225": 5}, "percent_of_heat_by_branch": {"1": 10, "2": 10, "3": 16, "4": 8, "5": 6, "6": 9, "7 to 24": 41}, "modes_that_carry_the_most_heat": [{"branch": 4, "at": "q = (1/17, 0, 1/5)", "equivalent_wavevectors": 12, "frequency_cm-1": 58, "speed_km_per_s": 5.7, "lifetime_ps": 35, "percent_of_heat": 2.9}, {"branch": 3, "at": "q = (1/17, 0, 0)", "equivalent_wavevectors": 6, "frequency_cm-1": 51, "speed_km_per_s": 6.2, "lifetime_ps": 40, "percent_of_heat": 2.5}, {"branch": 2, "at": "q = (1/17, 0, 1/5)", "equivalent_wavevectors": 12, "frequency_cm-1": 42, "speed_km_per_s": 4.4, "lifetime_ps": 48, "percent_of_heat": 2.4}, {"branch": 2, "at": "q = (1/17, 0, 0)", "equivalent_wavevectors": 6, "frequency_cm-1": 30, "speed_km_per_s": 3.8, "lifetime_ps": 110, "percent_of_heat": 2.4}, {"branch": 1, "at": "q = (1/17, 0, 1/5)", "equivalent_wavevectors": 12, "frequency_cm-1": 34, "speed_km_per_s": 3.5, "lifetime_ps": 72, "percent_of_heat": 2.2}, {"branch": 1, "at": "q = (1/17, 0, 0)", "equivalent_wavevectors": 6, "frequency_cm-1": 21, "speed_km_per_s": 2.9, "lifetime_ps": 160, "percent_of_heat": 2.2}, {"branch": 2, "at": "q = (1/17, 1/17, 1/5)", "equivalent_wavevectors": 12, "frequency_cm-1": 53, "speed_km_per_s": 4.6, "lifetime_ps": 30, "percent_of_heat": 1.3}, {"branch": 9, "at": "q = (2/17, 1/17, 1/5)", "equivalent_wavevectors": 24, "frequency_cm-1": 141, "speed_km_per_s": 5.0, "lifetime_ps": 13, "percent_of_heat": 1.2}], "heat_capacity_weighted_anharmonic_linewidth_percent_of_frequency": 1.2, "cubic_forces_at_classical_thermal_displacements_percent_of_harmonic": 11, "four_phonon_percent_of_heat_carrying_phonons_scattering": 10, "tunnelling_percent_of_conductivity": 0}, "ground_state": {"method": "r²SCAN", "program": "dft", "energy_above_hull_meV_per_atom": 12, "magnetic_order": "none"}, "notes_on_the_results": {"notes": ["The conductivity would be 14% higher without four-phonon scattering, and 10% lower in the relaxation-time approximation.", "Our own correction for the longest sound waves, which phono3py's mesh samples poorly, gives 7% of the conductivity.", "By the fitted force constants, the lowest optical mode at Γ is 49 cm⁻¹, moving the atoms mostly perpendicular to c, with 60% of its kinetic energy on W and 32% on Zn; and the lowest mode of the waves that double the cell, at A, is 34 cm⁻¹, moving the atoms mostly perpendicular to c, with 64% of its kinetic energy on W and 27% on Zn. Under 40 cm⁻¹ the fit can be off by tens of cm⁻¹, and can hide a weak instability.", "A separate calculation of its harmonic spectrum, by frozen waves, found no imaginary mode at its own wavevectors.", "The remaining notes are on the crystal's structure and ground state.", "The ground state's bands, in r²SCAN, touch or overlap only slightly, and that functional can close a real gap."]}, "run_times": {"this_property": ["Drawing of randomly displaced supercells: 1 s on 4 vCPUs (Intel Xeon).", "r²SCAN single point, 112 runs: from 10 s (24 atoms, 75 k-points) to 55 s (40 atoms, 60 k-points) on 16 vCPUs, summing to 37 min.", "phono3py and FourPhonon, phonon Boltzmann transport with three-phonon scattering and randomly sampled four-phonon processes, after a fit of force constants to given forces (8 atoms, 1,445 three-phonon q-points): 3.5 min on 16 vCPUs (Intel Xeon).", "Together these used 11 vCPU-hours."]}}